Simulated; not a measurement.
{"formula": "Pd(NO3)2", "space_group": "P2_1/c", "property": "lattice thermal conductivity", "of": {"temperature_K": 300}, "method": {"name": "the phonons' Boltzmann equation with three-phonon, four-phonon and isotope scattering, and wave-like tunnelling between branches, on forces from r²SCAN+rVV10", "program": "The DFT code, and phono3py 4.13, with our own scripts for the force constants, the four-phonon rates and the isotopes' scattering", "known_error": "In our test of r²SCAN+rVV10 near 300 K on 14 crystals of layers or chains, and none of molecules, it was typically a factor of 1.4 from the measured value, and mostly too high. Our first tests had four-phonon rates from the quartic constants alone. With this record's method, on r²SCAN's or r²SCAN+rVV10's forces from the DFT code, 68 crystals' conductivities near 300 K lay a median of 12% above their measured values, and missed them by a factor of 1.3 on average. Most of those have no molecular ion."}, "notes": ["The crystal is taken as perfectly ordered, and any mixing of its elements on one kind of site, as in a solid solution, would usually lower the conductivity, and greatly if their masses differ widely.", "The conductivity is a mean over directions, for the perfect lattice as it is at 0 K, whether or not that survives to this temperature.", "The force constants were fitted to the forces in 78 randomly displaced supercells, with Born charges found by perturbation theory with r²SCAN.", "Across weak bonds the value is the least sure: in three layered crystals, other random supercells moved it by 11 to 24%, and the ratio of the best direction to the worst by up to 37%.", "The strongest bonds set the cubic forces' share, which says little of a loosely held atom.", "The carriers' medians are weighted by the heat that each mode carries, and that of the free path needn't be the product of the other two. These medians follow whichever modes still carry the heat, so more scattering can raise them.", "The carriers' speed along a direction is only its part that way, and the figures that name no direction are of the mean.", "Branches are counted from the lowest at each wavevector.", "The phonons' mesh has 385 wavevectors, and a listed mode's share of the heat is that of all its equivalent wavevectors together. The modes nearest Γ also stand for the longer waves that the mesh misses, so their shares, and those of the lowest frequencies, depend on the mesh.", "Tunnelling between branches is in the conductivity, and is left out of the shares of the heat and of the medians.", "The grains' walls are taken to scatter every phonon. The values by axis within one grain have the bulk crystal's tunnelling.", "An element's sites are numbered in the order in which the structure lists them.", "Wavevectors q are in the reciprocal axes of the conventional cell.", "The remaining notes are on the crystal's structure and ground state.", "In our tests on compounds of Rh, Ir, Pd, Pt or Au with oxygen or a halogen, the gap in r²SCAN+rVV10 was typically 30 to 50% narrower than HSE06's, which may itself be too wide."], "structure": {"cell": {"a": 4.61, "b": 5.93, "c": 8.138, "beta": 108.53}, "sites": [["Pd", "2a", 0, 0, 0], ["N", "4e", 0.2939, 0.1848, 0.328], ["O", "4e", 0.031, 0.1935, 0.2099], ["O", "4e", 0.3315, 0.1919, 0.9614], ["O", "4e", 0.5015, 0.0684, 0.3171]], "relaxed_in": "r²SCAN+rVV10", "starting_structure": "a calculated one from the Materials Project"}, "values": {"conductivity_W_per_m_K": 3.2, "conductivity_by_axis_W_per_m_K": {"a": 1.7, "b": 3.5, "c": 4.8}, "principal_conductivities_W_per_m_K": [1.4, 3.5, 4.8], "isotopically_pure_conductivity_W_per_m_K": 3.2, "conductivity_in_100_nm_grains_W_per_m_K": 2.6, "conductivity_by_axis_within_one_100_nm_grain_W_per_m_K": {"a": 1.4, "b": 2.8, "c": 3.9}, "frequency_below_which_heat_is_carried_in_100_nm_grains_cm-1": {"50%": 61, "90%": 183}, "percent_of_heat_by_the_lowest_three_branches_in_100_nm_grains": 56, "lattice_thermal_diffusivity_mm2_per_s": 1.5, "isochoric_heat_capacity_MJ_per_m3_K": 2.14, "heat_carriers": {"median_free_path_nm": 15, "median_speed_km_per_s": 2.2, "median_lifetime_ps": 6.0, "percent_of_heat_capacity_that_carries_half_the_heat": 2.3}, "heat_carriers_along_the_best_direction": {"median_speed_km_per_s": 2.0, "median_lifetime_ps": 5.2, "percent_of_heat_capacity_that_carries_half_the_heat": 1.5}, "heat_carriers_along_the_worst_direction": {"median_speed_km_per_s": 1.2, "median_lifetime_ps": 6.8, "percent_of_heat_capacity_that_carries_half_the_heat": 1.1}, "frequency_below_which_heat_is_carried_cm-1": {"50%": 55, "90%": 151}, "percent_of_heat_by_frequency_cm-1": {"0 to 50": 46, "50 to 100": 32, "100 to 150": 12, "150 to 200": 2, "200 to 250": 1, "250 to 300": 2, "300 to 350": 1, "over 350": 5}, "percent_of_heat_by_branch": {"1": 19, "2": 22, "3": 21, "4": 11, "5": 6, "6": 3, "7 to 54": 18}, "modes_that_carry_the_most_heat": [{"branch": 3, "at": "q = (1/11, 1/7, 0)", "equivalent_wavevectors": 4, "frequency_cm-1": 38, "speed_km_per_s": 3.7, "lifetime_ps": 16, "percent_of_heat": 2.3}, {"branch": 3, "at": "q = (1/11, 0, −1/5)", "equivalent_wavevectors": 2, "frequency_cm-1": 42, "speed_km_per_s": 4.8, "lifetime_ps": 15, "percent_of_heat": 2.3}, {"branch": 3, "at": "q = (0, 0, 1/5)", "equivalent_wavevectors": 2, "frequency_cm-1": 42, "speed_km_per_s": 4.9, "lifetime_ps": 13, "percent_of_heat": 2.1}, {"branch": 3, "at": "q = (0, 1/7, 0)", "equivalent_wavevectors": 2, "frequency_cm-1": 30, "speed_km_per_s": 3.7, "lifetime_ps": 22, "percent_of_heat": 2.0}, {"branch": 2, "at": "q = (1/11, 1/7, 0)", "equivalent_wavevectors": 4, "frequency_cm-1": 26, "speed_km_per_s": 3.1, "lifetime_ps": 16, "percent_of_heat": 1.7}, {"branch": 2, "at": "q = (0, 1/7, 0)", "equivalent_wavevectors": 2, "frequency_cm-1": 25, "speed_km_per_s": 3.2, "lifetime_ps": 21, "percent_of_heat": 1.4}, {"branch": 3, "at": "q = (1/11, 1/7, −1/5)", "equivalent_wavevectors": 4, "frequency_cm-1": 57, "speed_km_per_s": 4.2, "lifetime_ps": 7.1, "percent_of_heat": 1.4}, {"branch": 1, "at": "q = (1/11, 1/7, −1/5)", "equivalent_wavevectors": 4, "frequency_cm-1": 21, "speed_km_per_s": 2.1, "lifetime_ps": 26, "percent_of_heat": 1.3}], "heat_capacity_weighted_anharmonic_linewidth_percent_of_frequency": 1.8, "cubic_forces_at_classical_thermal_displacements_percent_of_harmonic": 12, "four_phonon_percent_of_heat_carrying_phonons_scattering": 9, "tunnelling_percent_of_conductivity": 6}, "ground_state": {"method": "r²SCAN+rVV10", "program": "dft", "energy_above_hull_meV_per_atom": 0, "magnetic_order": "none"}, "notes_on_the_results": {"notes": ["The isotopes' scattering is by Tamura's formula, with each atom's density of modes from our own sum over 18,518 wavevectors, in place of phono3py's widths.", "The four-phonon rates are our own sum of the golden rule. Beside the quartic constants, their amplitude has the cubic ones in second order, which cancel much of the quartic term where stiff bonds swing.", "Resonances, which the three-phonon rates already count, are subtracted from the four-phonon ones, and a rate that then falls below zero is set to zero.", "The direction of the lowest principal value lies 1° from the normal to b and c.", "The conductivity would be 10% higher without four-phonon scattering, and 2% lower in the relaxation-time approximation.", "Our own correction for the longest sound waves, which phono3py's mesh samples poorly, gives 11% of the conductivity.", "Tunnelling isn't calculated again for the mean values without four-phonon scattering, with one isotope of each element and in grains, but is held at 0.19 W/(m K).", "By the fitted force constants, the lowest optical mode at Γ is 74 cm⁻¹, with 61% of its kinetic energy on Pd and 37% on O (23% on O3); and the lowest mode of the waves that double the cell, at q = (0, 0, 1/2), is 36 cm⁻¹, moving the atoms mostly along a, with 45% of its kinetic energy on Pd, 44% on O (18% on O3 and 14% on O2) and 11% on N. Under 40 cm⁻¹ the fit can be off by tens of cm⁻¹, and can hide a weak instability.", "A separate calculation of its harmonic spectrum, by frozen waves, found no imaginary mode at its own wavevectors."]}, "run_times": {"this_property": ["Drawing of randomly displaced supercells: 3 s on 4 vCPUs (AMD EPYC).", "r²SCAN+rVV10 single point, 82 runs: from 10 s (54 atoms, 12 k-points) to 48 s (90 atoms, 3×3×3 k-mesh) on 16 vCPUs (AMD EPYC), summing to 22 min.", "r²SCAN DFPT permittivity and Born charges with their ground state (18 atoms, 72 k-points, further k-points of its own for the field's response): 14 s on 16 vCPUs (AMD EPYC).", "phono3py and our own script, phonon Boltzmann transport with three-phonon scattering and randomly sampled four-phonon processes, after a fit of force constants to given forces (18 atoms, 385 three-phonon q-points): 12 min on 16 vCPUs (AMD EPYC).", "Together these used 9.2 vCPU-hours."]}}